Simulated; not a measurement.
{"formula": "Be5Te3Se2", "space_group": "I-4m2", "property": "phonon spectrum", "method": {"name": "harmonic phonons by finite displacements in r²SCAN", "program": "Our DFT code for the forces and phonopy 4.13 for the dynamical matrices, with our own scripts for the force constants, their interpolation and the sums", "known_error": "In our tests of r²SCAN on insulators without moments, the highest optical frequency at Γ, without any longitudinal shift, was typically 1.3% from the measured one (91 crystals) and the entropy at 298 K 1.2% (62), with nine in ten within about 6 and 4%, but one soft polar mode was 30% too low. Those tests had phonopy's usual interpolation, and not this one, which hasn't been tested against measurement. It's least sure for the softest sound waves, which it can make too stiff or too soft, and so for the displacements, above all in layers, chains or molecules."}, "notes": ["The force constants are from frozen waves at 4 distinct wavevectors, on a superlattice that is at least 7 Å across.", "The LO–TO splitting is from Born charges and ε∞ found by perturbation theory in our DFT code with r²SCAN.", "On a superlattice under 10 Å across the displacements may be off by 5% or more, since it has few of the long waves on which they rest.", "The sums over the modes are given whether or not the crystal survives to each temperature, and leave out anharmonicity and thermal expansion.", "An instability between the calculated wavevectors could be missed, as could a weak one to a uniform strain.", "The Debye temperature is that of a Debye spectrum with the same mean frequency, and can lie far from the usual one, which rests on the sound waves.", "Wavevectors q are in the reciprocal axes of the conventional cell.", "The values leave out spin–orbit coupling.", "The remaining notes are on the crystal's structure and ground state.", "The gap in r²SCAN is typically 20 to 30% too narrow, by our tests.", "With spin–orbit coupling a gap in r²SCAN is usually too narrow, so it needn't be nearer the real one than the gap without."], "values": {"has_imaginary_modes": false, "highest_frequency_cm-1": 565, "optical_frequencies_at_gamma_cm-1": [72, 72, 77, 77, 103, 103, 105, 114, 133, 133, 164, 187, 386, 386, 408, 408, 445, 445, 461, 461, 468, 479, 479, 534, 534, 553, 561], "frequencies_at_zone_boundary_cm-1": {"q = (0, 0, 1)": [40, 40, 42, 42, 54, 62, 92, 92, 99, 99, 133, 133, 147, 148, 189, 386, 386, 408, 408, 444, 444, 463, 463, 477, 477, 526, 527, 543, 547, 562], "q = (1/2, 0, 1/2)": [72, 74, 80, 80, 89, 100, 108, 113, 120, 130, 155, 158, 166, 191, 193, 401, 414, 414, 438, 450, 463, 464, 471, 474, 474, 488, 500, 510, 518, 528], "q = (1/2, 1/2, 0)": [107, 109, 111, 114, 117, 129, 134, 151, 152, 152, 159, 168, 171, 194, 197, 375, 388, 388, 414, 414, 447, 450, 450, 456, 464, 496, 500, 538, 544, 565]}, "dispersion_cm-1": {"(ζ, 0, 0)": {"ζ = 0": [0, 0, 0, 72, 72, 77, 77, 103, 103, 105, 114, 133, 133, 164, 187, 386, 386, 408, 421, 445, 446, 461, 461, 468, 479, 521, 534, 534, 553, 561], "ζ = 1/2*": [73, 74, 80, 83, 85, 105, 108, 113, 116, 133, 152, 161, 165, 191, 193, 401, 414, 414, 437, 450, 463, 464, 471, 474, 474, 488, 501, 509, 519, 527], "ζ = 1": [40, 40, 42, 42, 54, 62, 92, 92, 99, 99, 133, 133, 147, 148, 189, 386, 386, 408, 408, 444, 444, 463, 463, 477, 477, 526, 527, 543, 547, 562]}, "(ζ, ζ, 0)": {"ζ = 0": [0, 0, 0, 72, 72, 77, 77, 103, 103, 105, 114, 133, 133, 164, 187, 386, 386, 408, 421, 445, 446, 461, 461, 468, 479, 521, 534, 534, 553, 561], "ζ = 1/4*": [77, 80, 81, 90, 108, 111, 118, 120, 130, 142, 148, 152, 166, 170, 179, 389, 396, 427, 441, 444, 458, 463, 465, 477, 479, 495, 505, 513, 514, 531], "ζ = 1/2": [107, 109, 111, 114, 117, 129, 134, 151, 152, 152, 159, 168, 171, 194, 197, 375, 388, 388, 414, 414, 447, 450, 450, 456, 464, 496, 500, 538, 544, 565]}, "(0, 0, ζ)": {"ζ = 0": [0, 0, 0, 72, 72, 77, 77, 103, 103, 105, 114, 133, 133, 164, 187, 386, 386, 408, 408, 445, 445, 461, 461, 479, 479, 523, 534, 534, 553, 561], "ζ = 1/2*": [21, 21, 29, 59, 59, 85, 86, 86, 101, 101, 131, 133, 133, 160, 188, 386, 386, 408, 408, 445, 445, 462, 462, 478, 478, 524, 530, 539, 550, 562], "ζ = 1": [40, 40, 42, 42, 54, 62, 92, 92, 99, 99, 133, 133, 147, 148, 189, 386, 386, 408, 408, 444, 444, 463, 463, 477, 477, 526, 527, 543, 547, 562]}}, "density_of_states": {"bin_width_cm-1": 40, "percent_of_modes": [0, 6, 18, 16, 10, 0, 0, 0, 0, 6, 8, 20, 10, 7, 0]}, "mean_frequency_cm-1": 295, "mean_frequency_by_element_cm-1": {"Be": 451, "Te": 124, "Se": 158}, "debye_temperature_of_the_mean_frequency_K": 565, "widest_gap_cm-1": 178, "branch_groups": [{"branches": 15, "range_cm-1": [0, 197], "kinetic_energy_percent": {"Te": 58, "Se": 38}}, {"branches": 15, "range_cm-1": [375, 565], "kinetic_energy_percent": {"Be": 96}}], "zero_point_energy_meV_per_atom": 54.8, "vibrational_free_energy_meV_per_atom": {"50 K": 54, "100 K": 52, "200 K": 39, "298 K": 17, "600 K": -86, "1000 K": -281}, "vibrational_entropy_J_per_K_mol_atoms": {"50 K": 2.4, "100 K": 7.8, "200 K": 17.2, "298 K": 24.6, "600 K": 40.2, "1000 K": 52.5}, "isochoric_heat_capacity_J_per_K_mol_atoms": {"50 K": 5.2, "100 K": 10.3, "200 K": 16.9, "298 K": 20.4, "600 K": 23.6, "1000 K": 24.4}, "isochoric_specific_heat_at_298_K_J_per_g_K": 0.348, "mean_on_site_force_constant_N_per_m": {"Be": 112, "Te": 159, "Se": 141}, "rms_displacement_along_one_axis_at_298_K_Å": {"Be": 0.098, "Te": 0.081, "Se": 0.08}, "rms_displacement_along_one_axis_at_0_K_Å": {"Be": 0.069, "Te": 0.036, "Se": 0.04}, "rms_displacement_by_axis_at_298_K_Å": {"Be": {"c": 0.097, "perpendicular to c": 0.098}, "Te": {"c": 0.082, "perpendicular to c": 0.081}, "Se": {"c": 0.081, "perpendicular to c": 0.079}}}, "structure": {"cell": {"a": 3.871, "c": 27.197}, "sites": [["Be", "2a", 0, 0, 0], ["Be", "4e", 0, 0, 0.1968], ["Be", "4e", 0, 0, 0.4098], ["Te", "2c", 0, 0.5, 0.25], ["Te", "4f", 0, 0.5, 0.6437], ["Se", "4f", 0, 0.5, 0.0451]], "relaxed_in": "r²SCAN", "starting_structure": "a calculated one, made by putting other elements into a structure from the Materials Project or the Crystallography Open Database and relaxing it with the learned potential PET-OMat"}, "ground_state": {"method": "r²SCAN", "program": "our DFT code", "energy_above_hull_meV_per_atom": 34, "magnetic_order": "none"}, "repeats": [{"of": "harmonic phonons", "report": ["VASP repeated the harmonic phonons with r²SCAN, on our DFT code's structure, at all its wavevectors. The Born charges and ε∞ are our DFT code's.", "Stability of the harmonic phonons in r²SCAN: no mode is imaginary at the wavevectors that were calculated. A weak instability to a uniform strain can be missed.", "At Γ the optical modes are at 72 (×2), 77 (×2), 102 (×2), 106, 114, 132 (×2), 165, 187, 388 (×2), 410 (×2), 447 (×2), 463 (×2), 469, 480 (×2), 535, 535, 554 and 563 cm⁻¹. That is without the field of a longitudinal wave, which raises no mode above the highest. The whole spectrum's top is 566 cm⁻¹.", "On the zone's boundary, where a wave doubles the cell, the lowest mode at each point is 40 cm⁻¹ at q = (0, 0, 1), 72 cm⁻¹ at q = (1/2, 0, 1/2) and 106 cm⁻¹ at q = (1/2, 1/2, 0). The softest has 90% of its kinetic energy on Te, and moves the atoms mostly perpendicular to c. Te moves furthest. Here q is in the reciprocal axes of the conventional cell.", "For this check both codes moved the atoms by about 0.025 Å, and not the first run's 0.003, so our test by energy that the electrons kept their state is looser. VASP's energy at rest isn't tested, since the codes' energies can't be compared.", "VASP repeated the forces on our DFT code's structure."], "run_times": {"this_calculation": ["Our DFT code, r²SCAN single point, 47 runs: from 11 s (10 atoms, 200 k-points) to 63 s (20 atoms, 100 k-points) on 16 vCPUs, summing to 22 min.", "phonopy, phonon spectrum and thermal properties from given force constants (10 atoms): 3 s on 4 vCPUs (AMD EPYC)."]}}], "notes_on_the_results": {"notes": ["For the interpolation, each force constant, apart from the dipoles' part, which is summed by Ewald's method, is shared among its pair's periodic images, with weights that fall as the seventh power of their distance, and the shares are then adjusted to meet Born and Huang's conditions of rotational invariance and zero stress. That leaves the modes at the superlattice's own wavevectors as they were calculated.", "The optical frequencies at Γ are without the shift of the longitudinal modes, which takes none above the highest.", "The zone's boundary is listed only where a wave doubles the cell. The softest mode there has 90% of its kinetic energy on Te, and moves the atoms mostly perpendicular to c. Te moves furthest.", "The dispersion's lines are in the reciprocal axes of the conventional cell, and run from Γ up to the wave that doubles the primitive cell. A point with * is interpolated, which is least sure for the lowest branches, and can make a real mode imaginary, or an imaginary one real. At ζ = 0 the longitudinal modes have their shift for that direction. On a superlattice under 10 Å across, a low mode with * can be off by half or more, as one was in our test of HfVGe."]}, "run_times": {"this_property": ["Our DFT code, r²SCAN single point (10 atoms, 200 k-points): 18 s on 4 vCPUs (AMD EPYC).", "Our DFT code, r²SCAN single point, 47 runs: from 11 s (10 atoms, 200 k-points) to 61 s (20 atoms, 100 k-points) on 16 vCPUs, summing to 25 min.", "Our DFT code, r²SCAN DFPT permittivity and Born charges with their ground state (10 atoms, 81 k-points, further k-points of its own for the field's response): 16 s on 16 vCPUs (AMD EPYC).", "phonopy, phonon spectrum and thermal properties from given force constants (10 atoms): 3 s on 4 vCPUs (AMD EPYC).", "phonopy, phonon spectrum and thermal properties from given force constants (10 atoms): 14 s on 1 vCPU (Intel Xeon).", "phonopy, phonon density of states from given force constants (10 atoms): 5 s on 1 vCPU (Intel Xeon).", "phonopy, phonon dispersion from given force constants (10 atoms): 1 s on 1 vCPU (Intel Xeon).", "Together these used 6.9 vCPU-hours."]}}